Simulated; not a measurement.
{"formula": "Zr3Ir", "space_group": "I-42m", "property": "magnetic moments under pressure", "method": {"name": "r²SCAN, from cells of slightly less and more volume with the shape and atoms relaxed, at 0 K", "program": "dft", "known_error": "In our tests of r²SCAN on three strongly magnetic metals, the net moment's fall with pressure was within 12% of the measured one in two of them, but three times too small in YFe₂, and in 29 crystals whose d ln m/d ln V was 1 or more, another meta-GGA found no magnetic order in half, and typically differed by a factor of two in the rest."}, "notes": ["The values leave out spin–orbit coupling."], "caution": "The crystal's structure or ground state is in some doubt; see the notes after the results.", "values": {"log_moment_slope_with_log_volume": 9.85, "hydrostatic_bulk_modulus_GPa": 126}, "structure": {"cell": {"a": 10.765, "c": 5.739}, "sites": [["Zr", "8f", 0.354, 0, 0], ["Zr", "8i", 0.096, 0.096, 0.2388], ["Zr", "8i", 0.2053, 0.2053, 0.7446], ["Ir", "8g", 0.2922, 0, 0.5]], "relaxed_in": "r²SCAN", "starting_structure": "a measured one from the Crystallography Open Database"}, "ground_state": {"method": "r²SCAN", "program": "dft", "energy_above_hull_meV_per_atom": 1, "magnetic_order": "ferromagnetic"}, "notes_on_the_results": {"notes": ["With 2% less and more volume (steps of 0.02 in ln V), and the shape and atoms relaxed, in the same magnetic order, the pressure changes by +2.60 and −2.45 GPa, which is a bulk modulus of 126 GPa. Each 1% of volume changes a by 0.29% and c by 0.42%.", "The integral of the spin density's size, which is 0.08 μB per atom, changes by −24.19% when squeezed and by +15.22% when stretched, so d ln m/d ln V is 9.85. The net moment changes by −0.063 and +0.045 μB per formula unit.", "The remaining notes are on the crystal's structure and ground state.", "Learned potentials relaxed some other structures of this formula and put them higher, and DFT didn't calculate them, so one may still be lower.", "DFT often gives a metal weak moments that the real one lacks, so this one's may not be real."]}, "run_times": {"this_property": ["r²SCAN relaxation in a fixed cell, 7 runs (16 atoms, 320 k-points, spin-polarised): from 80 s (2 steps) to 2.6 min (4 steps) on 16 vCPUs (AMD EPYC), summing to 13 min."]}}